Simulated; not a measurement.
{"material": "amorphous SiO₂/largely crystalline HfO₂ with an oxide layer of 50% Ge and 50% V, at 3.6×10¹⁴ cations/cm²", "family": "thinner and thicker dipole layers between amorphous silica and largely crystalline hafnia", "design": {"dopant": "V", "codopant": "Ge", "share": 50, "cations": 4}, "added_cations_1e14_per_cm2": {"Ge": 1.81, "V": 1.81}, "method": "Learned potentials made this structure. NEP89 quenched the two films, and PET-MAD relaxed them, and then, with every mass set to 25 u, melted the middle of the stack at 5000 K, held it at 3200 K for 4.5 ps, cooled it to 1400 K in 9 ps and then to 100 K, and relaxed it. r²SCAN at 500 eV (PAW, Γ point, dipole correction) then relaxed it for up to 12 steps, towards 0.12 eV/Å. Atoms tagged 0 stayed where the potentials put them, and those tagged 2 moved as one body. The undoped stacks' and crystalline oxides' values were calculated beforehand in the DFT code, with the same PAW files. A threshold shift is the vacuum step of a blank, which is the same stack with a layer of HfO₂, less this stack's. The blank's layer has as many cations as this one. What HSE06 adds to the blank is taken from a blank with eight. No cell was tested for whether bonds still join the silica to the hafnia.", "check_against_measurements": "At this dose the method failed its check. With La, Al and Y, mean shifts from the blank were 0.165 V off, where predicting no shift gives 0.166, though the three came out in the measured order. From the stack with no layer, which wasn't the check's zero, they were 0.05 V off. The measured values were interpolated or scaled from other doses, and the other elements and quantities are unchecked at this one. No measured shift was compared for Ge. No measured shift was compared for V.", "limits": "There is no silicon channel, gate metal or fixed charge, and the layer was put at the interface by hand. The potentials have no explicit long-range electrostatics. PET-MAD's energies favour large dipoles more than r²SCAN's do, so it probably exaggerates differences between layers. The slab's free faces can set its gap. The melt's height is fixed by an assumed volume for each oxide, which the added thickness mostly repeats.", "note": "This is one small glass. Its step scatters from glass to glass by 0.6 to 1.2 V, depending on the layer, so only the mean of many is a prediction. A state's shares are as the DFT code divides it among the atoms, and another division would give other shares.", "zero_of_the_shifts": "The blank only adds HfO₂ to HfO₂, which should shift nothing, yet its vacuum step lies 0.21 ± 0.05 V from that of the stack with no layer, for an unknown cause. So the zero of these shifts is unsure by about that much, and those from the blank were mostly more negative than the measured ones. This layer's mean shift is negative from the blank and positive from the stack with no layer, so the calculation doesn't show which way it moves a threshold.", "threshold_shift_of_all_cells_V": {"mean": -0.14, "standard_error": 0.072, "cells": 121, "mean_from_the_stack_with_no_layer": 0.063}, "r2SCAN": {"vacuum_step_hafnia_less_silica_eV": 0.547, "slab_gap_eV": 2.145, "highest_filled_state_shares": {"O": 0.95, "Si": 0.0, "Hf": 0.05, "Ge": 0.0, "V": 0.0}, "lowest_empty_state_shares": {"O": 0.29, "Si": 0.01, "Hf": 0.04, "Ge": 0.0, "V": 0.67}, "threshold_shift_V": -1.21, "largest_force_left_eV_per_angstrom": 0.114, "dopants": {"Ge": {"effective_coordination_number": 4.21, "oxygen_bond_angstrom": 1.779, "share_of_its_oxygens_on_Si": 0.44, "share_of_its_oxygens_on_Hf": 0.67}, "V": {"effective_coordination_number": 3.79, "oxygen_bond_angstrom": 1.701, "share_of_its_oxygens_on_Si": 0.12, "share_of_its_oxygens_on_Hf": 0.88}}, "Si_O_Si_bridges": 42, "oxygens_on_one_Si": 11, "O_O_bonds": 0}, "structure_from_the_learned_potentials": {"cell_angstrom": [10.5, 10.5, 28.0], "elements": "O Si Si O Si Si O O O O O O O O Si Si O Si O O Si O Si O O O O O O O O O Si Si Si Si O Si O O O O O O O O O Si Si Si O O Si O Si Si Si O O Si O Si O O O O O O O O Si O O O O Hf O Hf Hf O O Hf O O Hf O O O O O O O O O Hf O O O O Hf Hf O Hf Hf Hf O O Hf O Hf O O Hf Hf Hf O Hf O Hf Hf O Hf O O O O O O O O O O O O Hf O O Hf O O Hf Hf O O O O O O O O O Ge O V O V Ge", "tags": "0011110101001001111010101000011110000011100111111000010001011110000010012121122121112112222211121212122112222122222112121111111221211112222112121111111111111", "positions_angstrom": [[3.792, 8.636, 7.622], [7.759, 6.128, 5.89], [9.772, 1.065, 9.308], [5.433, 9.233, 12.521], [0.286, 8.56, 8.946], [2.109, 9.369, 11.097], [2.529, 9.743, 5.693], [4.154, 5.156, 9.826], [0.84, 8.974, 7.497], [9.734, 7.332, 8.99], [9.82, 1.981, 8.025], [0.315, 0.647, 6.005], [1.474, 8.298, 10.005], [5.934, 2.507, 5.599], [5.158, 8.145, 8.364], [9.036, 2.043, 11.46], [8.276, 3.418, 11.667], [3.187, 1.044, 9.053], [1.931, 2.646, 12.462], [5.305, 6.587, 7.981], [1.553, 2.834, 10.874], [7.894, 6.068, 7.5], [4.765, 5.362, 11.325], [7.062, 10.428, 5.553], [6.513, 3.031, 9.652], [6.581, 5.103, 5.441], [7.075, 1.338, 7.751], [5.059, 8.904, 5.316], [7.426, 7.683, 5.48], [5.36, 8.415, 9.923], [9.597, 9.613, 14.307], [6.037, 0.533, 10.303], [7.383, 4.131, 10.463], [0.003, 4.905, 6.028], [1.467, 10.311, 6.778], [2.9, 5.617, 5.822], [6.392, 8.9, 7.621], [5.436, 4.038, 5.907], [3.921, 4.344, 12.264], [4.572, 6.808, 11.925], [8.434, 1.265, 10.173], [0.161, 3.307, 5.875], [8.515, 2.015, 5.702], [6.364, 5.089, 11.237], [0.812, 10.075, 11.734], [0.066, 2.095, 10.536], [2.622, 2.386, 9.788], [0.586, 2.411, 17.034], [6.109, 1.554, 9.045], [7.073, 1.446, 6.133], [10.377, 5.223, 7.627], [4.625, 1.343, 8.331], [3.629, 8.592, 5.987], [8.549, 4.931, 9.655], [6.535, 8.962, 5.982], [9.963, 1.967, 6.405], [4.356, 5.309, 8.246], [1.786, 5.291, 13.584], [9.2, 5.596, 5.307], [2.325, 4.28, 12.484], [3.048, 10.377, 10.181], [4.324, 8.087, 12.882], [10.067, 10.016, 9.31], [1.372, 5.433, 5.354], [4.016, 4.548, 5.235], [2.956, 5.472, 7.448], [5.168, 4.098, 7.522], [2.117, 0.875, 7.852], [1.495, 4.458, 11.015], [3.246, 7.139, 5.415], [9.157, 5.873, 8.48], [8.011, 2.663, 15.144], [4.244, 7.464, 22.765], [0.573, 7.033, 15.358], [0.746, 10.279, 22.72], [5.506, 0.76, 18.884], [2.283, 9.346, 16.933], [0.746, 3.659, 21.23], [4.246, 8.91, 21.243], [7.034, 0.117, 14.384], [5.998, 5.074, 20.748], [2.569, 4.739, 18.234], [0.287, 1.774, 15.567], [5.9, 5.256, 14.382], [4.245, 3.658, 21.232], [4.39, 7.67, 14.432], [1.855, 3.388, 16.947], [5.998, 10.324, 20.758], [0.745, 5.024, 22.705], [7.743, 10.278, 22.719], [7.748, 5.025, 22.705], [2.496, 5.072, 20.749], [0.612, 1.145, 18.1], [7.697, 6.579, 15.682], [2.515, 10.377, 18.622], [7.743, 2.22, 22.761], [5.922, 2.685, 18.176], [7.743, 7.465, 22.763], [6.45, 8.561, 16.294], [5.994, 6.32, 22.335], [0.949, 7.997, 17.225], [4.243, 2.218, 22.763], [0.746, 8.912, 21.245], [7.675, 4.704, 14.914], [7.695, 2.485, 17.328], [2.496, 2.544, 20.948], [9.496, 7.798, 20.953], [7.745, 8.911, 21.244], [9.494, 10.324, 20.763], [5.856, 4.747, 18.457], [5.994, 7.797, 20.952], [2.495, 10.325, 20.76], [9.495, 6.319, 22.335], [9.494, 1.077, 22.344], [2.495, 6.32, 22.335], [0.722, 9.15, 19.1], [9.652, 9.223, 12.46], [0.745, 2.22, 22.759], [9.357, 10.28, 18.606], [5.995, 1.073, 22.342], [4.36, 5.409, 17.021], [8.044, 7.479, 17.51], [8.404, 0.47, 16.597], [4.294, 9.483, 19.097], [9.542, 5.12, 14.06], [9.514, 6.196, 18.017], [7.939, 3.986, 19.089], [9.494, 2.545, 20.949], [4.249, 10.276, 22.717], [10.345, 7.345, 12.687], [4.246, 5.024, 22.705], [0.725, 4.108, 19.176], [5.749, 0.612, 16.806], [7.919, 8.902, 19.069], [5.472, 6.608, 15.783], [9.496, 5.072, 20.747], [5.993, 2.545, 20.948], [7.744, 3.66, 21.23], [2.496, 7.798, 20.953], [4.146, 4.087, 19.231], [9.199, 1.03, 14.748], [2.495, 1.075, 22.342], [9.584, 8.819, 17.121], [0.745, 7.465, 22.764], [7.042, 4.368, 16.754], [9.27, 1.121, 12.69], [6.359, 6.647, 18.086], [7.962, 9.126, 11.366], [9.675, 3.287, 17.395], [2.904, 8.681, 12.313], [7.815, 1.125, 18.886], [6.288, 9.452, 11.027], [1.912, 6.532, 18.033], [0.293, 6.236, 13.933], [3.691, 1.443, 18.68], [6.855, 10.179, 15.949], [9.594, 4.652, 18.797]]}, "structure_after_r2SCAN": {"cell_angstrom": [10.5, 10.5, 28.0], "elements": "O Si Si O Si Si O O O O O O O O Si Si O Si O O Si O Si O O O O O O O O O Si Si Si Si O Si O O O O O O O O O Si Si Si O O Si O Si Si Si O O Si O Si O O O O O O O O Si O O O O Hf O Hf Hf O O Hf O O Hf O O O O O O O O O Hf O O O O Hf Hf O Hf Hf Hf O O Hf O Hf O O Hf Hf Hf O Hf O Hf Hf O Hf O O O O O O O O O O O O Hf O O Hf O O Hf Hf O O O O O O O O O Ge O V O V Ge", "tags": "0011110101001001111010101000011110000011100111111000010001011110000010012121122121112112222211121212122112222122222112121111111221211112222112121111111111111", "positions_angstrom": [[3.792, 8.636, 7.622], [7.759, 6.128, 5.89], [9.756, 1.083, 9.321], [5.334, 9.303, 12.515], [0.25, 8.581, 8.943], [2.029, 9.419, 11.102], [2.529, 9.743, 5.693], [4.139, 5.187, 9.826], [0.84, 8.974, 7.497], [9.709, 7.345, 8.958], [9.82, 1.981, 8.025], [0.315, 0.647, 6.005], [1.411, 8.333, 10.021], [5.934, 2.507, 5.599], [5.158, 8.145, 8.364], [9.012, 2.099, 11.463], [8.252, 3.47, 11.652], [3.177, 1.058, 9.064], [1.864, 2.722, 12.474], [5.305, 6.587, 7.981], [1.534, 2.872, 10.88], [7.894, 6.068, 7.5], [4.71, 5.422, 11.348], [7.062, 10.428, 5.553], [6.5, 3.056, 9.642], [6.581, 5.103, 5.441], [7.075, 1.338, 7.751], [5.059, 8.904, 5.316], [7.426, 7.683, 5.48], [5.369, 8.43, 9.914], [9.383, 9.769, 14.374], [6.022, 0.559, 10.305], [7.345, 4.172, 10.466], [0.003, 4.905, 6.028], [1.467, 10.311, 6.778], [2.9, 5.617, 5.822], [6.392, 8.9, 7.621], [5.436, 4.038, 5.907], [3.818, 4.441, 12.275], [4.542, 6.881, 11.924], [8.421, 1.3, 10.182], [0.161, 3.307, 5.875], [8.515, 2.015, 5.702], [6.307, 5.109, 11.242], [0.743, 10.158, 11.724], [0.046, 2.132, 10.531], [2.604, 2.395, 9.801], [0.22, 2.623, 17.107], [6.105, 1.572, 9.05], [7.073, 1.446, 6.133], [10.377, 5.223, 7.627], [4.625, 1.343, 8.331], [3.629, 8.592, 5.987], [8.522, 4.956, 9.652], [6.535, 8.962, 5.982], [9.963, 1.967, 6.405], [4.356, 5.309, 8.246], [1.61, 5.364, 13.562], [9.2, 5.596, 5.307], [2.219, 4.367, 12.488], [3.01, 10.388, 10.178], [4.23, 8.153, 12.888], [10.014, 10.031, 9.268], [1.372, 5.433, 5.354], [4.016, 4.548, 5.235], [2.956, 5.472, 7.448], [5.168, 4.098, 7.522], [2.117, 0.875, 7.852], [1.446, 4.496, 10.976], [3.246, 7.139, 5.415], [9.157, 5.873, 8.48], [7.75, 2.852, 15.161], [3.873, 7.686, 22.83], [0.39, 7.139, 15.422], [0.375, 10.5, 22.785], [5.157, 0.968, 18.943], [1.919, 9.573, 16.997], [0.375, 3.88, 21.295], [3.875, 9.132, 21.308], [6.776, 0.354, 14.407], [5.627, 5.295, 20.814], [2.212, 4.937, 18.303], [-0.049, 1.96, 15.641], [5.688, 5.431, 14.396], [3.874, 3.879, 21.297], [4.208, 7.8, 14.44], [1.488, 3.596, 17.007], [5.627, 10.545, 20.824], [0.374, 5.246, 22.77], [7.372, 10.5, 22.785], [7.377, 5.247, 22.77], [2.125, 5.294, 20.814], [0.232, 1.362, 18.176], [7.459, 6.757, 15.746], [2.168, 10.604, 18.696], [7.372, 2.442, 22.826], [5.572, 2.893, 18.218], [7.372, 7.687, 22.829], [6.189, 8.759, 16.287], [5.624, 6.542, 22.4], [0.624, 8.205, 17.312], [3.872, 2.44, 22.828], [0.375, 9.134, 21.31], [7.441, 4.899, 14.984], [7.338, 2.675, 17.358], [2.125, 2.765, 21.013], [9.125, 8.019, 21.019], [7.374, 9.133, 21.309], [9.123, 10.546, 20.829], [5.487, 4.933, 18.507], [5.624, 8.019, 21.017], [2.124, 10.546, 20.826], [9.124, 6.54, 22.4], [9.123, 1.298, 22.409], [2.124, 6.542, 22.4], [0.366, 9.354, 19.156], [9.572, 9.364, 12.555], [0.374, 2.442, 22.825], [9.01, 10.474, 18.668], [5.624, 1.294, 22.407], [4.022, 5.551, 17.044], [7.728, 7.681, 17.581], [8.091, 0.648, 16.632], [3.938, 9.711, 19.141], [9.34, 5.297, 14.103], [9.168, 6.403, 18.115], [7.572, 4.193, 19.142], [9.123, 2.767, 21.015], [3.878, 10.498, 22.782], [10.261, 7.492, 12.761], [3.875, 5.246, 22.771], [0.364, 4.31, 19.237], [5.454, 0.817, 16.847], [7.557, 9.109, 19.119], [5.223, 6.724, 15.857], [9.125, 5.294, 20.813], [5.622, 2.766, 21.014], [7.373, 3.881, 21.296], [2.125, 8.02, 21.018], [3.787, 4.295, 19.29], [8.898, 1.2, 14.793], [2.124, 1.297, 22.408], [9.249, 9.013, 17.169], [0.374, 7.686, 22.829], [6.696, 4.556, 16.778], [9.211, 1.221, 12.724], [6.001, 6.829, 18.032], [7.906, 9.188, 11.415], [9.308, 3.505, 17.441], [2.814, 8.709, 12.294], [7.463, 1.329, 18.913], [6.238, 9.482, 11.055], [1.599, 6.744, 18.104], [0.142, 6.344, 13.994], [3.346, 1.662, 18.711], [6.546, 10.385, 15.969], [9.228, 4.851, 18.883]]}, "run_times": ["melt and quench of 2 cells with the learned potential PET-MAD, 64 runs (157 atoms): 1,964 to 4,456 s each on 4 vCPUs (AMD EPYC, Intel Xeon).", "r²SCAN relaxation, 128 runs (157 atoms): 90 to 927 s each on 16 vCPUs (AMD EPYC, Intel Xeon).", "HSE06 single point, 4 runs (157 atoms): 409 to 701 s each on 16 vCPUs (AMD EPYC)."]}